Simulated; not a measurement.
{"material": "PdTe₂ on α-Ga₂O₃(0001)", "family": "contacts to zinc oxide and gallium oxide", "design": {"semiconductor": "alpha-Ga2O3", "face": "(0001)", "contact": "PdTe2"}, "name": "PdTe₂ on α-Ga₂O₃(0001)", "semiconductor": "alpha-Ga2O3", "semiconductor_face": "(0001)", "contact": "PdTe2", "contact_structure": "relaxed from COD 2004955", "contact_space_group": "P-3m1", "spin": "none, so any magnetic order is left out", "terminating_element": null, "segregated_element": null, "method": "Periodic cells of alternating semiconductor and contact, each with two interfaces and its own orientation of the contact, which takes the strain. The learned potential PET-MAD chose each cell's endings and arrangement. Our DFT code then relaxed all but the semiconductor's middle in r²SCAN (PAW, 480 eV). A barrier joins r²SCAN's Fermi level to the bulk's HSE06 band edges through the electrostatic potential in that middle, with spin–orbit coupling in the valence edge. It and the interface energy are means of the cell's two interfaces. The interface energy is against the bulk semiconductor and the strained contact, whose strain energy is the learned potential's, at the chemical potentials given, which are in the middle of any range that is left free, and against the pure element for any added atoms. That with no reservoir has each cell at the potentials that favour it least, of those that the two crystals allow. A relaxation has settled once its forces are under 0.12 eV/Å and the next step promises under 0.03 eV, or once they are under 0.35 eV/Å and two steps have gained under 0.03 eV.", "check_against_measurements": {"summary": "This method failed its comparison with measurements on such contacts. Against published electron barriers of 28 contacts on ZnO and β-Ga₂O₃, it was 0.57 eV off (root mean square), and 0.28 eV too low on average. The difference between two contacts was 0.75 eV off, which is worse than the 0.25 eV of predicting none, as it makes barriers vary with the metal far more than measured ones do. Compounds and interface energies are unchecked. That comparison came before the search was made to favour stoichiometric faces, and a rerun of most of its cases was still worse than predicting none. The calculated gaps of ZnO and β-Ga₂O₃ are only 2.50 and 4.19 eV, against a measured 3.35 (as quoted in Allen's thesis, University of Canterbury, 2008) and 4.88 (as quoted by Mock et al., Physical Review B 96, 245205, 2017), so hole barriers are probably too low. So these values are this method's, and aren't known to be a real contact's.", "properties": {}}, "notes": ["every interface is clean and at 0 K; the search lets the outer 3 to 4 Å of each crystal mix, which for a reactive metal can take up most or all of the contact, as that may be only 11 Å thick", "the search is short and can miss the lowest arrangement, and the barriers have no image lowering or band bending", "the k-mesh is shifted to leave out the zone's centre, so states at a band's very edge aren't sampled; a negative barrier means that the Fermi level lies in the band, and its size is rough", "VASP supplied the band edges' small steps from the k-mesh to the true extrema, and the spin–orbit shift", "in choosing the cells, any more or less O than a stoichiometric face has was priced at whichever end of the semiconductor's range of chemical potentials favours it least"], "electron_barrier_eV": 2.66, "hole_barrier_eV": 1.97, "hse06_band_gap_eV": 4.62, "interface_energy_J_per_m2": 1.4, "interface_energy_with_no_reservoir_J_per_m2": 1.41, "values_are": "means over the cells", "cells_without_a_result": 0, "barrier_standard_error_eV": 0.2, "barrier_standard_error_is": "from the difference between a cell's two interfaces", "chemical_potentials_against_the_elements_eV": {"Ga": -2.59, "O": -1.72, "Pd": -0.51, "Te": -0.25}, "cells": [{"contact_face": "(10-10)", "contact_strains_percent": [6.0, -4.8], "area_angstrom2": 43.0, "formula": "Ga36O54Pd8Te16", "electron_barrier_eV": 2.74, "hole_barrier_eV": 1.89, "interface_energy_J_per_m2": 1.5, "rough_electron_barriers_at_the_semiconductors_upper_and_lower_faces_from_the_field_in_its_middle_eV": [2.6, 2.88], "k_mesh": [6, 4, 1], "largest_force_eV_per_angstrom": 0.106, "relaxation_settled": true, "thickest_mixed_layer_angstrom": 0.0, "contact_atoms": 24, "contact_atoms_over_3.6_angstrom_from_the_semiconductors": 20, "structure_from_the_learned_potential": {"lattice_angstrom": [[4.984, 0.0, 0.0], [0.0, 8.633, 0.0], [-0.126, 0.753, 36.713]], "species": ["Te", "Te", "Pd", "Pd", "Te", "Te", "Ga", "Ga", "O", "O", "O", "O", "O", "O", "Ga", "Ga", "Ga", "Ga", "O", "O", "O", "O", "O", "O", "Ga", "Ga", "Ga", "Ga", "O", "O", "O", "O", "O", "O", "Ga", "Ga", "Ga", "Ga", "O", "O", "O", "O", "O", "O", "Ga", "Ga", "Ga", "Ga", "O", "O", "O", "O", "O", "O", "Ga", "Ga", "Ga", "Ga", "O", "O", "O", "O", "O", "O", "Ga", "Ga", "Ga", "Ga", "O", "O", "O", "O", "O", "O", "Ga", "Ga", "Ga", "Ga", "O", "O", "O", "O", "O", "O", "Ga", "Ga", "Ga", "Ga", "O", "O", "O", "O", "O", "O", "Ga", "Ga", "Te", "Te", "Pd", "Pd", "Te", "Te", "Te", "Te", "Pd", "Pd", "Te", "Te", "Te", "Te", "Pd", "Pd", "Te", "Te"], "cartesian_positions_angstrom": [[3.504, 7.169, -13.888], [3.782, 2.856, -14.007], [0.007, 5.043, -13.07], [-0.016, 0.659, -13.041], [1.344, 7.17, -12.0], [1.003, 2.848, -11.916], [2.487, 7.198, -9.244], [-0.006, 2.882, -9.338], [4.261, 7.143, -9.025], [4.153, 4.435, -8.973], [4.047, 1.391, -8.974], [1.56, 5.688, -8.971], [1.661, 0.132, -8.976], [1.76, 2.818, -8.936], [4.979, 0.008, -8.092], [2.5, 4.316, -8.066], [4.985, 5.751, -7.746], [2.495, 1.443, -7.727], [0.76, 7.295, -6.745], [3.277, 5.651, -6.737], [3.446, 0.006, -6.739], [0.961, 4.336, -6.712], [0.779, 1.318, -6.716], [3.253, 2.982, -6.71], [0.005, 2.879, -5.891], [2.49, 7.194, -5.889], [4.985, 0.002, -5.318], [2.492, 4.314, -5.307], [1.731, 8.498, -4.473], [4.232, 1.562, -4.468], [1.511, 2.884, -4.464], [4.222, 4.187, -4.467], [1.744, 5.883, -4.471], [4.008, 7.202, -4.473], [2.492, 1.439, -3.657], [0.0, 5.755, -3.657], [0.0, 2.878, -3.064], [2.492, 7.194, -3.064], [0.757, 4.445, -2.24], [3.249, 2.75, -2.24], [0.979, 1.439, -2.24], [3.249, 0.128, -2.24], [0.757, 7.066, -2.24], [3.471, 5.755, -2.24], [2.492, 4.316, -1.417], [0.0, 0.0, -1.417], [2.492, 1.439, -0.823], [0.0, 5.755, -0.823], [4.228, 1.311, 0.0], [1.736, 3.006, 0.0], [4.005, 4.316, 0.0], [1.736, 5.627, 0.0], [4.228, 7.322, 0.0], [1.513, 8.633, 0.0], [0.0, 2.878, 0.823], [2.492, 7.194, 0.823], [2.492, 4.316, 1.417], [4.984, 8.633, 1.417], [3.249, 5.884, 2.24], [0.757, 4.188, 2.24], [3.471, 2.878, 2.24], [0.757, 1.567, 2.24], [3.249, 8.505, 2.24], [0.979, 7.194, 2.24], [0.0, 5.755, 3.064], [2.492, 1.439, 3.064], [0.0, 2.878, 3.657], [2.492, 7.194, 3.657], [1.741, 2.753, 4.467], [4.223, 4.45, 4.474], [1.512, 5.748, 4.468], [4.234, 7.068, 4.472], [1.73, 0.133, 4.466], [4.006, 1.432, 4.466], [2.49, 4.317, 5.316], [4.985, 8.634, 5.308], [-0.004, 5.757, 5.898], [2.494, 1.439, 5.885], [3.448, 8.621, 6.717], [3.269, 2.99, 6.721], [0.762, 1.338, 6.72], [0.791, 7.306, 6.725], [3.24, 5.653, 6.729], [0.958, 4.309, 6.731], [0.001, 2.882, 7.728], [2.495, 7.191, 7.745], [0.008, 8.626, 8.066], [2.485, 4.322, 8.088], [4.056, 7.251, 8.946], [4.266, 1.496, 8.953], [4.157, 4.192, 8.952], [1.663, 8.512, 8.981], [1.558, 2.936, 8.981], [1.761, 5.81, 9.026], [2.494, 1.438, 9.248], [4.976, 5.749, 9.352], [3.772, 5.79, 11.869], [3.382, 1.474, 12.004], [4.751, 7.978, 13.03], [4.728, 3.602, 13.06], [0.953, 5.79, 13.986], [1.225, 1.471, 13.889], [3.451, 3.584, 15.56], [3.433, 7.977, 15.547], [4.777, 5.784, 16.514], [4.771, 1.462, 16.58], [1.089, 3.605, 17.609], [1.176, 7.962, 17.512], [3.513, 5.79, 19.081], [3.426, 1.43, 19.181], [4.814, 7.928, 20.112], [4.81, 3.61, 20.175], [1.141, 5.81, 21.137], [1.159, 1.416, 21.147]]}, "structure_relaxed_in_r2scan": {"lattice_angstrom": [[4.984, 0.0, 0.0], [0.0, 8.633, 0.0], [0.01, 1.088, 36.593]], "species": ["Te", "Te", "Pd", "Pd", "Te", "Te", "Ga", "Ga", "O", "O", "O", "O", "O", "O", "Ga", "Ga", "Ga", "Ga", "O", "O", "O", "O", "O", "O", "Ga", "Ga", "Ga", "Ga", "O", "O", "O", "O", "O", "O", "Ga", "Ga", "Ga", "Ga", "O", "O", "O", "O", "O", "O", "Ga", "Ga", "Ga", "Ga", "O", "O", "O", "O", "O", "O", "Ga", "Ga", "Ga", "Ga", "O", "O", "O", "O", "O", "O", "Ga", "Ga", "Ga", "Ga", "O", "O", "O", "O", "O", "O", "Ga", "Ga", "Ga", "Ga", "O", "O", "O", "O", "O", "O", "Ga", "Ga", "Ga", "Ga", "O", "O", "O", "O", "O", "O", "Ga", "Ga", "Te", "Te", "Pd", "Pd", "Te", "Te", "Te", "Te", "Pd", "Pd", "Te", "Te", "Te", "Te", "Pd", "Pd", "Te", "Te"], "cartesian_positions_angstrom": [[3.28, 7.155, -13.827], [3.531, 2.805, -13.943], [-0.215, 4.991, -13.014], [-0.234, 0.603, -12.963], [1.151, 7.115, -11.921], [0.908, 2.802, -11.988], [2.486, 7.201, -9.23], [0.001, 2.881, -9.194], [4.261, 7.143, -9.023], [4.153, 4.441, -8.973], [4.05, 1.382, -8.971], [1.566, 5.692, -8.951], [1.664, 0.131, -8.958], [1.773, 2.823, -8.935], [4.981, 0.001, -8.078], [2.504, 4.322, -8.051], [4.989, 5.756, -7.73], [2.495, 1.438, -7.712], [0.756, 7.296, -6.739], [3.279, 5.654, -6.734], [3.449, 0.002, -6.737], [0.957, 4.327, -6.719], [0.774, 1.328, -6.725], [3.258, 2.98, -6.718], [0.004, 2.878, -5.872], [2.489, 7.194, -5.88], [4.985, 0.001, -5.31], [2.494, 4.316, -5.3], [1.731, 8.501, -4.478], [4.233, 1.561, -4.472], [1.514, 2.886, -4.471], [4.222, 4.186, -4.47], [1.741, 5.881, -4.476], [4.008, 7.203, -4.475], [2.492, 1.439, -3.657], [0.0, 5.755, -3.657], [0.0, 2.878, -3.064], [2.492, 7.194, -3.064], [0.757, 4.445, -2.24], [3.249, 2.75, -2.24], [0.979, 1.439, -2.24], [3.249, 0.128, -2.24], [0.757, 7.066, -2.24], [3.471, 5.755, -2.24], [2.492, 4.316, -1.417], [0.0, 0.0, -1.417], [2.492, 1.439, -0.823], [0.0, 5.755, -0.823], [4.228, 1.311, 0.0], [1.736, 3.006, 0.0], [4.005, 4.316, 0.0], [1.736, 5.627, 0.0], [4.228, 7.322, 0.0], [1.513, 8.633, 0.0], [0.0, 2.878, 0.823], [2.492, 7.194, 0.823], [2.492, 4.316, 1.417], [4.984, 8.633, 1.417], [3.249, 5.884, 2.24], [0.757, 4.188, 2.24], [3.471, 2.878, 2.24], [0.757, 1.567, 2.24], [3.249, 8.505, 2.24], [0.979, 7.194, 2.24], [0.0, 5.755, 3.064], [2.492, 1.439, 3.064], [0.0, 2.878, 3.657], [2.492, 7.194, 3.657], [1.738, 2.754, 4.478], [4.222, 4.45, 4.474], [1.522, 5.745, 4.482], [4.239, 7.07, 4.476], [1.729, 0.125, 4.479], [4.0, 1.433, 4.47], [2.498, 4.309, 5.312], [4.982, 8.64, 5.304], [0.003, 5.753, 5.86], [2.496, 1.435, 5.886], [3.454, 8.614, 6.718], [3.274, 2.996, 6.719], [0.761, 1.327, 6.716], [0.778, 7.284, 6.752], [3.269, 5.656, 6.751], [0.948, 4.314, 6.751], [0.005, 2.859, 7.729], [2.499, 7.204, 7.732], [0.007, 8.641, 8.07], [2.496, 4.294, 8.077], [4.058, 7.26, 8.981], [4.253, 1.496, 8.954], [4.155, 4.181, 8.982], [1.663, 8.511, 8.967], [1.56, 2.923, 8.967], [1.784, 5.801, 8.998], [2.487, 1.431, 9.314], [4.994, 5.748, 9.01], [3.352, 5.776, 11.994], [3.201, 1.461, 12.018], [4.592, 7.932, 12.977], [4.561, 3.629, 13.038], [0.932, 5.774, 13.877], [1.038, 1.429, 13.886], [3.327, 3.674, 15.558], [3.271, 8.038, 15.522], [4.651, 5.843, 16.499], [4.651, 1.51, 16.546], [0.984, 3.646, 17.55], [1.065, 7.96, 17.472], [3.378, 6.005, 19.11], [3.364, 1.65, 19.177], [4.751, 8.112, 20.093], [4.754, 3.796, 20.141], [1.113, 5.965, 21.08], [1.142, 1.561, 21.128]]}}, {"contact_face": "(0001)", "contact_strains_percent": [6.0, 6.0], "area_angstrom2": 64.5, "formula": "Ga54O81Pd12Te24", "electron_barrier_eV": 2.58, "hole_barrier_eV": 2.05, "interface_energy_J_per_m2": 1.3, "rough_electron_barriers_at_the_semiconductors_upper_and_lower_faces_from_the_field_in_its_middle_eV": [2.2, 2.95], "k_mesh": [4, 4, 1], "largest_force_eV_per_angstrom": 0.208, "relaxation_settled": true, "thickest_mixed_layer_angstrom": 0.0, "contact_atoms": 36, "contact_atoms_over_3.6_angstrom_from_the_semiconductors": 28, "structure_from_the_learned_potential": {"lattice_angstrom": [[0.0, 8.633, 0.0], [-7.476, -4.317, 0.0], [-1.042, -1.638, 36.243]], "species": ["Te", "Te", "Te", "Te", "Pd", "Pd", "Pd", "Pd", "Te", "Te", "Te", "Te", "Ga", "Ga", "Ga", "O", "O", "O", "O", "O", "O", "O", "O", "O", "Ga", "Ga", "Ga", "Ga", "Ga", "Ga", "O", "O", "O", "O", "O", "O", "O", "O", "O", "Ga", "Ga", "Ga", "Ga", "Ga", "Ga", "O", "O", "O", "O", "O", "O", "O", "O", "O", "Ga", "Ga", "Ga", "Ga", "Ga", "Ga", "O", "O", "O", "O", "O", "O", "O", "O", "O", "Ga", "Ga", "Ga", "Ga", "Ga", "Ga", "O", "O", "O", "O", "O", "O", "O", "O", "O", "Ga", "Ga", "Ga", "Ga", "Ga", "Ga", "O", "O", "O", "O", "O", "O", "O", "O", "O", "Ga", "Ga", "Ga", "Ga", "Ga", "Ga", "O", "O", "O", "O", "O", "O", "O", "O", "O", "Ga", "Ga", "Ga", "Ga", "Ga", "Ga", "O", "O", "O", "O", "O", "O", "O", "O", "O", "Ga", "Ga", "Ga", "Ga", "Ga", "Ga", "O", "O", "O", "O", "O", "O", "O", "O", "O", "Ga", "Ga", "Ga", "Te", "Te", "Te", "Te", "Pd", "Pd", "Pd", "Pd", "Te", "Te", "Te", "Te", "Te", "Te", "Te", "Te", "Pd", "Pd", "Pd", "Pd", "Te", "Te", "Te", "Te"], "cartesian_positions_angstrom": [[-3.413, 0.112, -14.569], [0.365, 2.219, -14.419], [-3.347, 4.42, -14.404], [0.304, 6.544, -14.418], [-2.157, 6.574, -13.242], [-5.824, -0.004, -13.22], [-5.872, 4.379, -13.228], [-2.095, 2.154, -13.222], [-4.558, -2.129, -12.03], [-0.902, -0.007, -12.04], [-4.632, 2.238, -12.068], [-0.642, 3.966, -11.838], [-0.01, 2.886, -9.401], [-2.49, -1.433, -9.06], [-4.969, 2.848, -9.345], [-3.424, 5.687, -9.001], [-5.729, -1.508, -8.994], [-5.8, 4.413, -9.012], [-3.209, 2.818, -8.96], [-0.923, 1.384, -8.991], [-3.34, 0.129, -9.018], [-5.93, 1.375, -8.961], [-0.825, 4.433, -8.899], [-0.716, 7.137, -8.998], [-5.0, -0.007, -8.088], [-2.5, 4.308, -8.057], [-7.455, 4.325, -8.102], [-4.998, -2.891, -7.757], [-2.49, 1.448, -7.74], [0.013, 5.756, -7.711], [-4.21, -1.349, -6.77], [-4.031, 4.333, -6.729], [-6.697, -3.0, -6.739], [-1.739, 2.977, -6.706], [-4.205, 1.319, -6.73], [-1.551, 0.0, -6.764], [-1.718, 5.664, -6.732], [-6.716, 2.986, -6.732], [-6.509, 0.007, -6.71], [0.001, 2.87, -5.896], [-2.498, -1.432, -5.871], [-4.978, 2.876, -5.894], [-4.992, 0.006, -5.316], [-7.469, -4.321, -5.32], [-2.492, 4.314, -5.301], [-3.259, -0.133, -4.478], [-0.751, 1.558, -4.479], [-3.473, 2.882, -4.471], [-5.743, 4.185, -4.474], [-3.242, 5.883, -4.47], [-5.96, -1.437, -4.48], [-0.76, 4.186, -4.47], [-5.736, 1.568, -4.471], [-0.979, 7.205, -4.475], [-2.492, 1.439, -3.657], [-4.984, -2.878, -3.657], [0.0, 5.755, -3.657], [0.0, 2.878, -3.064], [-2.492, -1.439, -3.064], [-4.984, 2.878, -3.064], [-6.72, 0.128, -2.24], [-1.736, 2.75, -2.24], [-6.498, -2.878, -2.24], [-1.736, 0.128, -2.24], [-4.228, -1.567, -2.24], [-1.513, 5.755, -2.24], [-4.228, 4.445, -2.24], [-6.72, 2.75, -2.24], [-4.005, 1.439, -2.24], [-4.984, 0.0, -1.417], [-7.476, -4.316, -1.417], [-2.492, 4.316, -1.417], [-2.492, 1.439, -0.823], [-4.984, 5.755, -0.823], [-7.476, 1.439, -0.823], [-0.757, 1.311, 0.0], [-5.741, -1.311, 0.0], [-0.979, 4.316, 0.0], [-3.249, 5.627, 0.0], [-0.757, 7.322, 0.0], [-3.471, 0.0, 0.0], [-5.741, 1.311, 0.0], [-3.249, 3.006, 0.0], [-5.963, 4.316, 0.0], [0.0, 2.878, 0.823], [-2.492, -1.439, 0.823], [-4.984, 2.878, 0.823], [-4.984, 0.0, 1.417], [-7.476, -4.316, 1.417], [-2.492, 4.316, 1.417], [-4.228, 1.567, 2.24], [-6.72, -0.128, 2.24], [-4.005, -1.439, 2.24], [-6.72, -2.75, 2.24], [-1.736, -0.128, 2.24], [-6.498, 2.878, 2.24], [-1.736, 5.884, 2.24], [-4.228, 4.188, 2.24], [-1.513, 2.878, 2.24], [-2.492, 1.439, 3.064], [-4.984, -2.878, 3.064], [0.0, 5.755, 3.064], [0.0, 2.878, 3.657], [-2.492, -1.439, 3.657], [-4.984, 2.878, 3.657], [-5.739, -1.57, 4.473], [-3.26, 0.133, 4.48], [-5.96, 1.437, 4.483], [-0.75, 7.078, 4.486], [-5.743, 4.447, 4.478], [-0.979, 1.428, 4.476], [-3.243, 2.75, 4.472], [-0.759, 4.448, 4.472], [-3.471, 5.75, 4.47], [-4.993, -0.01, 5.314], [-7.468, -4.309, 5.323], [-2.492, 4.318, 5.299], [-2.5, 1.431, 5.867], [-4.979, -2.877, 5.897], [0.001, 5.766, 5.893], [-6.513, -0.003, 6.712], [-1.719, 2.966, 6.732], [-6.718, -2.99, 6.731], [-1.737, 5.658, 6.707], [-1.553, 0.001, 6.774], [-4.206, -1.316, 6.721], [-6.697, 3.0, 6.753], [-4.031, 4.298, 6.728], [-4.208, 1.351, 6.776], [0.012, 2.875, 7.71], [-2.492, -1.449, 7.737], [-4.996, 2.895, 7.763], [-2.502, 4.326, 8.055], [-7.449, 4.307, 8.113], [-5.004, 0.007, 8.084], [-0.724, 1.496, 8.994], [-5.932, -1.377, 8.949], [-0.833, 4.188, 8.904], [-3.212, 5.816, 8.949], [-0.922, 7.25, 9.004], [-3.344, -0.137, 9.011], [-5.728, 1.507, 9.004], [-5.794, 4.232, 9.035], [-3.423, 2.944, 8.996], [-2.498, 1.423, 9.023], [-0.019, 5.732, 9.344], [-4.964, -2.834, 9.384], [-0.514, 4.874, 12.031], [-4.415, -1.875, 11.965], [-0.574, 0.447, 12.038], [-4.329, 2.609, 12.028], [-6.816, -1.72, 13.211], [-6.786, 2.649, 13.273], [-3.058, 0.475, 13.186], [-3.069, 4.749, 13.206], [-5.528, 0.477, 14.454], [-1.821, -1.68, 14.451], [-1.813, 2.584, 14.45], [-5.526, -3.851, 14.47], [-0.624, 0.492, 16.859], [-4.339, -1.659, 16.886], [-0.628, 4.78, 16.868], [-4.387, 2.648, 16.857], [-3.094, 0.474, 18.121], [-6.842, -1.692, 18.117], [-3.108, 4.793, 18.111], [-6.849, 2.632, 18.109], [-1.865, 2.651, 19.356], [-5.54, 0.388, 19.395], [-1.818, -1.703, 19.369], [-5.597, -3.875, 19.352]]}, "structure_relaxed_in_r2scan": {"lattice_angstrom": [[0.0, 8.633, 0.0], [-7.476, -4.317, 0.0], [-1.041, -1.917, 36.279]], "species": ["Te", "Te", "Te", "Te", "Pd", "Pd", "Pd", "Pd", "Te", "Te", "Te", "Te", "Ga", "Ga", "Ga", "O", "O", "O", "O", "O", "O", "O", "O", "O", "Ga", "Ga", "Ga", "Ga", "Ga", "Ga", "O", "O", "O", "O", "O", "O", "O", "O", "O", "Ga", "Ga", "Ga", "Ga", "Ga", "Ga", "O", "O", "O", "O", "O", "O", "O", "O", "O", "Ga", "Ga", "Ga", "Ga", "Ga", "Ga", "O", "O", "O", "O", "O", "O", "O", "O", "O", "Ga", "Ga", "Ga", "Ga", "Ga", "Ga", "O", "O", "O", "O", "O", "O", "O", "O", "O", "Ga", "Ga", "Ga", "Ga", "Ga", "Ga", "O", "O", "O", "O", "O", "O", "O", "O", "O", "Ga", "Ga", "Ga", "Ga", "Ga", "Ga", "O", "O", "O", "O", "O", "O", "O", "O", "O", "Ga", "Ga", "Ga", "Ga", "Ga", "Ga", "O", "O", "O", "O", "O", "O", "O", "O", "O", "Ga", "Ga", "Ga", "Ga", "Ga", "Ga", "O", "O", "O", "O", "O", "O", "O", "O", "O", "Ga", "Ga", "Ga", "Te", "Te", "Te", "Te", "Pd", "Pd", "Pd", "Pd", "Te", "Te", "Te", "Te", "Te", "Te", "Te", "Te", "Pd", "Pd", "Pd", "Pd", "Te", "Te", "Te", "Te"], "cartesian_positions_angstrom": [[-3.575, 0.334, -14.698], [0.216, 2.18, -14.492], [-3.498, 4.593, -14.385], [0.151, 6.392, -14.505], [-2.224, 6.679, -13.267], [-5.914, 0.081, -13.261], [-5.983, 4.491, -13.266], [-2.207, 2.263, -13.274], [-4.617, -1.952, -12.074], [-1.006, 0.104, -12.075], [-4.75, 2.384, -12.077], [-0.67, 3.948, -11.792], [0.0, 2.87, -9.376], [-2.484, -1.44, -8.964], [-4.971, 2.86, -9.333], [-3.416, 5.679, -8.992], [-5.716, -1.504, -8.983], [-5.799, 4.419, -8.99], [-3.212, 2.819, -8.956], [-0.919, 1.38, -8.959], [-3.334, 0.122, -9.004], [-5.923, 1.379, -8.958], [-0.816, 4.424, -8.894], [-0.708, 7.137, -8.995], [-4.995, -0.001, -8.079], [-2.495, 4.303, -8.05], [-7.452, 4.32, -8.082], [-4.99, -2.893, -7.746], [-2.49, 1.448, -7.736], [0.021, 5.756, -7.711], [-4.196, -1.35, -6.771], [-4.028, 4.33, -6.721], [-6.693, -3.001, -6.728], [-1.738, 2.978, -6.703], [-4.2, 1.318, -6.723], [-1.556, -0.008, -6.762], [-1.715, 5.671, -6.74], [-6.714, 2.984, -6.721], [-6.507, 0.006, -6.71], [0.003, 2.87, -5.894], [-2.494, -1.436, -5.852], [-4.977, 2.874, -5.89], [-4.992, 0.008, -5.314], [-7.465, -4.319, -5.313], [-2.493, 4.309, -5.301], [-3.261, -0.133, -4.475], [-0.752, 1.557, -4.478], [-3.471, 2.881, -4.467], [-5.741, 4.185, -4.47], [-3.24, 5.879, -4.47], [-5.957, -1.436, -4.478], [-0.762, 4.188, -4.472], [-5.737, 1.567, -4.469], [-0.976, 7.206, -4.471], [-2.492, 1.439, -3.657], [-4.984, -2.878, -3.657], [0.0, 5.755, -3.657], [0.0, 2.878, -3.064], [-2.492, -1.439, -3.064], [-4.984, 2.878, -3.064], [-6.72, 0.128, -2.24], [-1.736, 2.75, -2.24], [-6.498, -2.878, -2.24], [-1.736, 0.128, -2.24], [-4.228, -1.567, -2.24], [-1.513, 5.755, -2.24], [-4.228, 4.445, -2.24], [-6.72, 2.75, -2.24], [-4.005, 1.439, -2.24], [-4.984, 0.0, -1.417], [-7.476, -4.316, -1.417], [-2.492, 4.316, -1.417], [-2.492, 1.439, -0.823], [-4.984, 5.755, -0.823], [-7.476, 1.439, -0.823], [-0.757, 1.311, 0.0], [-5.741, -1.311, 0.0], [-0.979, 4.316, 0.0], [-3.249, 5.627, 0.0], [-0.757, 7.322, 0.0], [-3.471, 0.0, 0.0], [-5.741, 1.311, 0.0], [-3.249, 3.006, 0.0], [-5.963, 4.316, 0.0], [0.0, 2.878, 0.823], [-2.492, -1.439, 0.823], [-4.984, 2.878, 0.823], [-4.984, 0.0, 1.417], [-7.476, -4.316, 1.417], [-2.492, 4.316, 1.417], [-4.228, 1.567, 2.24], [-6.72, -0.128, 2.24], [-4.005, -1.439, 2.24], [-6.72, -2.75, 2.24], [-1.736, -0.128, 2.24], [-6.498, 2.878, 2.24], [-1.736, 5.884, 2.24], [-4.228, 4.188, 2.24], [-1.513, 2.878, 2.24], [-2.492, 1.439, 3.064], [-4.984, -2.878, 3.064], [0.0, 5.755, 3.064], [0.0, 2.878, 3.657], [-2.492, -1.439, 3.657], [-4.984, 2.878, 3.657], [-5.741, -1.571, 4.479], [-3.26, 0.13, 4.487], [-5.958, 1.438, 4.491], [-0.753, 7.077, 4.491], [-5.741, 4.445, 4.483], [-0.979, 1.428, 4.482], [-3.244, 2.752, 4.479], [-0.76, 4.445, 4.482], [-3.473, 5.752, 4.478], [-4.994, -0.012, 5.312], [-7.467, -4.312, 5.315], [-2.493, 4.321, 5.298], [-2.5, 1.431, 5.853], [-4.98, -2.88, 5.888], [0.0, 5.762, 5.89], [-6.516, -0.008, 6.715], [-1.723, 2.962, 6.737], [-6.716, -2.991, 6.733], [-1.737, 5.653, 6.715], [-1.561, 0.003, 6.773], [-4.21, -1.326, 6.731], [-6.698, 2.998, 6.748], [-4.037, 4.299, 6.735], [-4.203, 1.35, 6.779], [0.008, 2.874, 7.707], [-2.495, -1.452, 7.734], [-4.999, 2.888, 7.753], [-2.498, 4.322, 8.049], [-7.457, 4.301, 8.092], [-5.007, 0.004, 8.077], [-0.725, 1.491, 8.979], [-5.935, -1.377, 8.959], [-0.834, 4.186, 8.909], [-3.208, 5.808, 8.96], [-0.926, 7.248, 8.997], [-3.35, -0.144, 9.004], [-5.732, 1.502, 8.992], [-5.805, 4.22, 9.028], [-3.423, 2.941, 8.989], [-2.501, 1.416, 8.972], [-0.02, 5.733, 9.338], [-4.969, -2.846, 9.293], [-0.485, 4.899, 12.015], [-4.343, -1.743, 11.941], [-0.553, 0.51, 11.977], [-4.256, 2.674, 11.955], [-6.747, -1.642, 13.164], [-6.716, 2.737, 13.207], [-2.993, 0.545, 13.19], [-3.004, 4.835, 13.175], [-5.407, 0.72, 14.477], [-1.688, -1.628, 14.455], [-1.669, 2.587, 14.462], [-5.398, -3.635, 14.399], [-0.821, 0.644, 16.753], [-4.464, -1.902, 16.788], [-0.695, 4.881, 16.88], [-4.498, 2.418, 16.814], [-3.155, 0.464, 18.075], [-6.868, -1.69, 18.097], [-3.11, 4.82, 18.097], [-6.906, 2.694, 18.037], [-1.785, 2.926, 19.438], [-5.456, 0.232, 19.442], [-1.774, -1.413, 19.363], [-5.56, -3.938, 19.274]]}}], "run_times": ["structure search with the learned potential PET-MAD, 2 runs (114 to 171 atoms): 692 to 940 s each on 16 vCPUs (AMD EPYC).", "r²SCAN relaxation in our DFT code, 2 runs (114 to 171 atoms): 819 to 897 s each on 16 vCPUs (Intel Xeon).", "r²SCAN single point in our DFT code (114 atoms): 496 s on 16 vCPUs (Intel Xeon).", "r²SCAN single point in our DFT code (171 atoms): 295 s on 16 vCPUs (Intel Xeon)."]}